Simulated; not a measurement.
{"formula": "FeGaAl", "space_group": "Pmmm", "property": "electric field gradients and quadrupole couplings", "method": {"name": "r²SCAN", "program": "dft", "known_error": "These runs use the DFT code's usual PAW data, as the ground state did."}, "notes": ["The gradients are for atoms at rest. Vzz is the tensor's principal value of largest size. A coupling is the size of eQVzz/h, for the isotope's tabulated quadrupole moment Q (Stone, IAEA, INDC(NDS)-0833, 2021).", "The gradients are those of the magnetic state, whose order, uneven filling of the orbitals or slight distortion can give a site a gradient or an asymmetry that the structure's symmetry forbids. Where it makes a site's atoms differ, the largest is given. An NQR line leaves out the hyperfine field of that order, which would split it.", "The remaining notes are on the crystal's structure and ground state.", "r²SCAN puts the magnetic metals Cr, Fe and Co too low in energy beside many of their compounds, so one that has been made can seem unstable, most of all where that element is among its competing phases.", "r²SCAN can give a metal moments that are too large, or that the real one lacks, and can choose the wrong order."], "caution": "Some of these results are doubtful; see the notes after them.", "values": {"sites": {"Fe": {"Vzz_1e21_V_per_m2": -0.95, "asymmetry": 0.77}, "Ga": {"Vzz_1e21_V_per_m2": 16.7, "asymmetry": 0.68, "isotope": "69Ga", "quadrupole_coupling_size_MHz": 68.9, "highest_NQR_line_MHz": 37.0}, "Al": {"Vzz_1e21_V_per_m2": 6.68, "asymmetry": 0.27, "Vzz_axis": "along b", "isotope": "27Al", "quadrupole_coupling_size_MHz": 23.7, "highest_NQR_line_MHz": 7.01}}}, "structure": {"cell": {"a": 2.6, "b": 4.206, "c": 4.24}, "sites": [["Fe", "1a", 0, 0, 0], ["Ga", "1f", 0.5, 0.5, 0], ["Al", "1d", 0.5, 0, 0.5]], "relaxed_in": "r²SCAN", "starting_structure": "a calculated one from the Alexandria database"}, "ground_state": {"method": "r²SCAN", "program": "dft", "energy_above_hull_meV_per_atom": 12, "magnetic_order": "antiferromagnetic"}, "notes_on_the_results": {"notes": ["By Löwdin's projections in the DFT code, Al's p orbital along the axis of Vzz holds 0.51 electrons, and the two across it 0.84 each on average. These counts move charge from anions to cations, so they compare only between sites with like neighbours, and to about 0.03 electron. In our tests such counts followed large changes of a gradient, but not always those of about 10%.", "At Fe and Ga, a coarser mesh of k-points may change the gradient by up to a quarter, or by 0.04 × 10²¹ V/m² where it is small."]}, "run_times": {"this_property": ["r²SCAN single point with electric field gradients (6 atoms, 4,116 k-points, spin-polarised): 19 s on 16 vCPUs (Intel Xeon).", "r²SCAN single point with electric field gradients on a coarser k-mesh as a check (6 atoms, 1,944 k-points, spin-polarised): 87 s on 4 vCPUs (Intel Xeon).", "r²SCAN single point (6 atoms, 400 k-points, spin-polarised): 34 s on 4 vCPUs (AMD EPYC).", "Together these used 13 vCPU-minutes."]}}